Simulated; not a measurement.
{"formula": "CaCe(CO3)2F", "space_group": "C2/c", "property": "electric field gradients and quadrupole couplings", "method": {"name": "r²SCAN+U (U = 1 eV on Ce)", "program": "dft", "known_error": "In our tests on 74 crystals, none a known magnet or with a U, 83 quadrupole couplings lay typically 10% from the measured ones, but small ones can be far off, and in four salts with nearly degenerate d orbitals Fe's Mössbauer splittings were mostly 1.6 to 3 times too large."}, "notes": ["The gradients are for atoms at rest. Vzz is the tensor's principal value of largest size. A coupling is the size of eQVzz/h, for the isotope's tabulated quadrupole moment Q (Stone, IAEA, INDC(NDS)-0833, 2021). A site's number counts its element's sites in the structure's order.", "Spin–orbit coupling is left out, which can move the gradients at and beside Ce. In our tests it moved some heavy elements' by next to nothing, and Bi's in Bi₂Se₃ by over half.", "The gradients are those of the magnetic state, whose order, uneven filling of the orbitals or slight distortion can give a site a gradient or an asymmetry that the structure's symmetry forbids. Where it makes a site's atoms differ, the largest is given. An NQR line leaves out the hyperfine field of that order, which would split it.", "The remaining notes are on the crystal's structure and ground state.", "In our tests on UO₂, CeO₂ and CeF₃, the gap in r²SCAN+U was about 1 to 3 eV too narrow (against the measured gaps in Chen and Kaltsoyannis, J. Phys. Chem. C 126, 11426, 2022; Lukens et al., Chemical Science, 2023; and Itoh et al., Journal of Luminescence, 2009).", "r²SCAN+U can choose the wrong magnetic order, or give one to a crystal that really has none."], "caution": "Some of these results are doubtful; see the notes after them.", "structure": {"cell": {"a": 12.341, "b": 7.113, "c": 18.692, "beta": 102.83}, "sites": [["Ca", "4c", 0.25, 0.25, 0], ["Ca", "8f", 0.0929, 0.2523, 0.4996], ["Ce", "4e", 0, 0.2438, 0.25], ["Ce", "8f", 0.1699, 0.2436, 0.7494], ["C", "8f", 0.0272, 0.1055, 0.886], ["C", "8f", 0.1003, 0.4027, 0.1134], ["C", "8f", 0.2068, 0.4601, 0.3815], ["O", "8f", 0.0101, 0.3219, 0.1204], ["O", "8f", 0.0565, 0.0546, 0.8271], ["O", "8f", 0.0621, 0.2023, 0.6188], ["O", "8f", 0.0846, 0.0623, 0.9502], ["O", "8f", 0.1154, 0.4285, 0.0479], ["O", "8f", 0.1722, 0.455, 0.1705], ["O", "8f", 0.1873, 0.3634, 0.322], ["O", "8f", 0.2005, 0.36, 0.878], ["O", "8f", 0.2328, 0.382, 0.4447], ["F", "4e", 0, 0.586, 0.25], ["F", "8f", 0.1574, 0.0856, 0.2222]], "relaxed_in": "r²SCAN+U (U = 1 eV on Ce)", "starting_structure": "a measured one from the Crystallography Open Database"}, "values": {"sites": {"Ca1": {"Vzz_1e21_V_per_m2": -2.59, "asymmetry": 0.69, "isotope": "43Ca", "quadrupole_coupling_size_MHz": 2.56, "highest_NQR_line_MHz": 0.52}, "Ca2": {"Vzz_1e21_V_per_m2": -2.46, "asymmetry": 0.4, "isotope": "43Ca", "quadrupole_coupling_size_MHz": 2.43, "highest_NQR_line_MHz": 0.512}, "Ce1": {"Vzz_1e21_V_per_m2": null}, "Ce2": {"Vzz_1e21_V_per_m2": null}, "C1": {"Vzz_1e21_V_per_m2": 3.19, "asymmetry": 0.03}, "C2": {"Vzz_1e21_V_per_m2": 3.2, "asymmetry": 0.02}, "C3": {"Vzz_1e21_V_per_m2": 3.24, "asymmetry": 0.06}, "O1": {"Vzz_1e21_V_per_m2": 11.2, "asymmetry": 0.84, "Vzz_axis": "towards a neighbouring C", "isotope": "17O", "quadrupole_coupling_size_MHz": 6.94, "highest_NQR_line_MHz": 1.88}, "O2": {"Vzz_1e21_V_per_m2": 12.5, "asymmetry": 0.98, "isotope": "17O", "quadrupole_coupling_size_MHz": 7.74, "highest_NQR_line_MHz": 2.06}, "O3": {"Vzz_1e21_V_per_m2": 11.2, "asymmetry": 0.84, "Vzz_axis": "towards a neighbouring C", "isotope": "17O", "quadrupole_coupling_size_MHz": 6.9, "highest_NQR_line_MHz": 1.87}, "O4": {"Vzz_1e21_V_per_m2": 12.1, "asymmetry": 0.96, "Vzz_axis": "towards a neighbouring C", "isotope": "17O", "quadrupole_coupling_size_MHz": 7.5, "highest_NQR_line_MHz": 1.99}, "O5": {"Vzz_1e21_V_per_m2": 12.1, "asymmetry": 0.93, "Vzz_axis": "towards a neighbouring C", "isotope": "17O", "quadrupole_coupling_size_MHz": 7.51, "highest_NQR_line_MHz": 2.01}, "O6": {"Vzz_1e21_V_per_m2": -12.6, "asymmetry": 0.97, "Vzz_axis": "at 88° to its shortest bond (to C)", "isotope": "17O", "quadrupole_coupling_size_MHz": 7.81, "highest_NQR_line_MHz": 2.08}, "O7": {"Vzz_1e21_V_per_m2": 12.2, "asymmetry": 0.99, "isotope": "17O", "quadrupole_coupling_size_MHz": 7.57, "highest_NQR_line_MHz": 2.01}, "O8": {"Vzz_1e21_V_per_m2": 11.0, "asymmetry": 0.86, "Vzz_axis": "towards a neighbouring C", "isotope": "17O", "quadrupole_coupling_size_MHz": 6.82, "highest_NQR_line_MHz": 1.85}, "O9": {"Vzz_1e21_V_per_m2": 11.8, "asymmetry": 0.99, "isotope": "17O", "quadrupole_coupling_size_MHz": 7.33, "highest_NQR_line_MHz": 1.94}, "F1": {"Vzz_1e21_V_per_m2": -3.23, "asymmetry": 0.03}, "F2": {"Vzz_1e21_V_per_m2": -3.83, "asymmetry": 0.05}}}, "ground_state": {"method": "r²SCAN+U", "program": "dft", "energy_above_hull_meV_per_atom": 0, "magnetic_order": "ferromagnetic", "kind_of_order_is_decided_in_this_method": false}, "notes_on_the_results": {"notes": ["In 10²¹ V/m², Vzz comes out as −3.06 (asymmetry 0.02) at Ce1 and −5.55 (asymmetry 0.95) at Ce2. That isn't given as a value, since the f shell may be partly filled, and this calculation can't be relied on for which of its orbitals are filled.", "By Löwdin's projections, O2's p orbital along the axis of Vzz holds 1.42 electrons, and the two across it 1.72 each on average; O6's p orbital along the axis of Vzz holds 1.82 electrons, and the two across it 1.52 each on average; O7's p orbital along the axis of Vzz holds 1.42 electrons, and the two across it 1.72 each on average. These counts move charge from anions to cations, so they compare only between sites with like neighbours, and to about 0.03 electron. In our tests such counts followed large changes of a gradient, but not always those of about 10%.", "Where the asymmetry is near 1, Vzz's sign and axis say little.", "The remaining notes are on the crystal's structure and ground state.", "The magnetic order is undecided, since the lowest states are too close to rank with confidence.", "The electrons with a U may settle in several states, and this is the lowest that a search found in this cell."]}, "run_times": {"this_property": ["r²SCAN+U single point with electric field gradients (66 atoms, 54 k-points, spin-polarised): 3.6 min on 16 vCPUs (AMD EPYC).", "r²SCAN+U single point (66 atoms, 54 k-points, spin-polarised): 4.3 min on 16 vCPUs (AMD EPYC).", "Together these used 2.1 vCPU-hours."]}}